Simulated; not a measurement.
{"formula": "C10H8B2N4F4", "space_group": "C2/m", "property": "spin–orbit splittings at the band edges", "method": {"name": "r²SCAN with spin–orbit coupling", "program": "dft", "known_error": "In our tests on 11 semiconductors with no atom heavier than tellurium, r²SCAN's split-off energies were typically 5% under the measured ones (in Carrier and Wei, arXiv:cond-mat/0403409), while its gaps are usually too narrow, and its spin splittings have had only one test against measurement (Sakano et al., arXiv:1205.3005)."}, "notes": ["The bands, and so the gap, were made self-consistent with spin–orbit coupling, with no atom moved.", "The crystal has an inversion, which with time reversal keeps every level twofold, so no band's spins are split.", "Coordinates of k are in the reciprocal axes of the conventional cell."], "caution": "The crystal's structure or ground state is in some doubt; see the notes after the results.", "structure": {"cell": {"a": 12.081, "b": 6.543, "c": 6.919, "beta": 106.14}, "sites": [["C", "4i", 0.094, 0, 0.3464], ["C", "4i", 0.2034, 0, 0.4797], ["C", "4i", 0.3116, 0, 0.442], ["C", "4i", 0.3333, 0, 0.7752], ["C", "4i", 0.3933, 0, 0.6292], ["H", "4i", 0.0842, 0, 0.186], ["H", "4i", 0.3246, 0, 0.2938], ["H", "4i", 0.3661, 0, 0.9367], ["H", "4i", 0.4858, 0, 0.6611], ["B", "4i", 0.1201, 0, 0.7804], ["N", "4i", 0.0031, 0, 0.6012], ["N", "4i", 0.2192, 0, 0.6853], ["F", "8j", 0.1195, 0.1729, 0.8965]], "relaxed_in": "r²SCAN+rVV10", "starting_structure": "a measured one from the Crystallography Open Database"}, "values": {"r²SCAN_gap_without_the_coupling_eV": 1.66, "r²SCAN_gap_with_the_coupling_eV": 1.66, "valence_top_at": "zone-boundary point k = (1, 0, −0.5)", "conduction_bottom_at": "zone-boundary point k = (1, 0, −0.5)", "valence_spin_splitting_meV": 0, "valence_spin_splitting_coefficient_α_eV_Å": 0, "conduction_spin_splitting_meV": 0, "conduction_spin_splitting_coefficient_α_eV_Å": 0}, "ground_state": {"method": "r²SCAN+rVV10", "program": "dft", "energy_above_hull_meV_per_atom": 237, "magnetic_order": "none"}, "notes_on_the_results": {"notes": ["Without the coupling, neither edge is a threefold level that lies clear of the other bands, so no split-off energy is given.", "The remaining notes are on the crystal's structure and ground state.", "In our tests on crystals of molecules, so narrow a gap in r²SCAN+rVV10 was typically 25 to 40% narrower than HSE06's, which may itself be too narrow."]}, "run_times": {"this_property": ["r²SCAN single point (28 atoms, 48 k-points): 10 s on 4 vCPUs (AMD EPYC).", "r²SCAN single point (28 atoms, 144 k-points): 8 s on 16 vCPUs (AMD EPYC).", "r²SCAN single point with band energies, 3 runs (28 atoms, 48 k-points): from 5 s (bands at 32 k-points) to 11 s (bands at 107 k-points) on 16 vCPUs (AMD EPYC), summing to 23 s.", "r²SCAN+SOC single point with band energies (28 atoms, 48 k-points, with a search for the band edges over many further k-points): 11 s on 16 vCPUs (AMD EPYC).", "Together these used 12 vCPU-minutes."]}}